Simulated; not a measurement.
{"formula": "Pd2InGa", "space_group": "P4/mmm", "property": "Bader charges", "method": {"name": "r²SCAN, with Bader's analysis of the density", "program": "our DFT code", "known_error": "In our tests on over 100 crystals, our DFT code's and VASP's mean charges of an element differed by 0.01 e in the median, and by about 0.3 e at most, in perchlorates, where our DFT code's match a calculation with all the electrons."}, "notes": ["A Bader charge is not an oxidation state: in a salt it's usually smaller, and in an alloy it also counts how the atoms share the space.", "Our own script averages the atoms' charges, and gives any maximum of the density on a bond between two like atoms of a non-metal or metalloid to those atoms.", "Electrons between the atoms, as in an electride, count as an atom's unless the density has a maximum there."], "structure": {"cell": {"a": 3.088, "c": 6.708}, "sites": [["Pd", "2g", 0, 0, 0.2808], ["In", "1c", 0.5, 0.5, 0], ["Ga", "1d", 0.5, 0.5, 0.5]], "relaxed_in": "r²SCAN", "starting_structure": "a calculated one from the Alexandria database"}, "values": {"mean_charges_e": {"Pd": -0.58, "In": 0.54, "Ga": 0.61}, "mean_basin_volumes_Å3": {"Pd": 17.6, "In": 16.9, "Ga": 12.0}}, "ground_state": {"method": "r²SCAN", "program": "our DFT code", "energy_above_hull_meV_per_atom": 49, "magnetic_order": "none"}, "notes_on_the_results": {"notes": ["The remaining notes are on the crystal's structure and ground state.", "Another structure of this formula, one from Alexandria in space group P6_3/mmc, lies 38 meV per atom below the crystal."]}, "run_times": {"this_property": ["Our DFT code, r²SCAN single point with Bader charges (4 atoms, 3,150 k-points): 23 s on 4 vCPUs (Intel Xeon)."]}}